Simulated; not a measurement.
{"formula": "BaAg2SiF8", "space_group": "P2/m", "property": "spin–orbit splittings at the band edges", "method": {"name": "r²SCAN with spin–orbit coupling", "program": "dft", "known_error": "In our tests on 11 semiconductors with no atom heavier than tellurium, r²SCAN's split-off energies were typically 5% under the measured ones (in Carrier and Wei, arXiv:cond-mat/0403409), while its gaps are usually too narrow, and its spin splittings have had only one test against measurement (Sakano et al., arXiv:1205.3005)."}, "notes": ["The bands, and so the gap, were made self-consistent with spin–orbit coupling, with no atom moved.", "The crystal has an inversion, which with time reversal keeps every level twofold, so no band's spins are split.", "The remaining notes are on the crystal's structure and ground state.", "r²SCAN puts Cu's and Ag's filled d levels too high, so such a compound's gap is typically 1 to 2 eV too narrow, and can close."], "values": {"r²SCAN_gap_without_the_coupling_eV": 2.7, "r²SCAN_gap_with_the_coupling_eV": 2.65, "valence_top_at": "Γ", "conduction_bottom_at": "Γ", "valence_spin_splitting_meV": 0, "valence_spin_splitting_coefficient_α_eV_Å": 0, "conduction_spin_splitting_meV": 0, "conduction_spin_splitting_coefficient_α_eV_Å": 0}, "structure": {"cell": {"a": 4.497, "b": 7.4, "c": 5.421, "beta": 98.99}, "sites": [["Ag", "2i", 0, 0.2618, 0], ["Ba", "1g", 0.5, 0, 0.5], ["Si", "1h", 0.5, 0.5, 0.5], ["F", "2m", 0.0488, 0, 0.7603], ["F", "2n", 0.1703, 0.5, 0.302], ["F", "4o", 0.375, 0.3348, 0.677]], "relaxed_in": "r²SCAN", "starting_structure": "a calculated one from the Alexandria database"}, "ground_state": {"method": "r²SCAN", "program": "dft", "energy_above_hull_meV_per_atom": 95, "magnetic_order": "none"}, "notes_on_the_results": {"notes": ["Without the coupling, neither edge is a threefold level that lies clear of the other bands, so no split-off energy is given."]}, "run_times": {"this_property": ["r²SCAN+SOC single point with band energies (12 atoms, 60 k-points, with a search for the band edges over many further k-points): 15 s on 16 vCPUs (AMD EPYC)."]}}